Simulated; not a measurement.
{"formula": "BaNiAs", "space_group": "P6_3/mmc", "property": "magnetic ground state among collinear orders", "method": {"name": "r²SCAN", "program": "dft", "known_error": "On metals of V to Ni other than oxides and halides in our tests, it told rightly whether a magnet has a net moment or is an antiferromagnet in 82 of 96, made strong magnets' net moments 14% too large on average, and gave moments to 13 of 22 that have no magnetic order. Its competing phases and elements may have used any of our builds. Put on one zero, their energies agreed within 0.13 meV per atom in nine of ten, but about one magnetic run in fifty ended in another state."}, "notes": ["The moments are spins alone, and a site's is that within a sphere whose radius is about 0.4 of its atom's shortest bond.", "Moments that are too large can reverse the polarisation's sign, as they do in iron.", "This is the lowest state found from ten collinear starts.", "In our tests r²SCAN made most magnetic metals' net moments too large, a few by over half. A weak moment can be several times too large, and even a large one may not be real."], "caution": "Some of these results are doubtful; see the notes after them.", "structure": {"cell": {"a": 4.133, "c": 19.393}, "sites": [["Ba", "2a", 0, 0, 0], ["Ba", "2b", 0, 0, 0.25], ["Ni", "4f", "1/3", "2/3", 0.1244], ["As", "4f", "1/3", "2/3", 0.6253]], "relaxed_in": "r²SCAN", "starting_structure": "a calculated one from the Alexandria database"}, "values": {"magnetic_order": "ferromagnetic", "kind_of_order_is_decided_in_this_method": true, "net_moment_μB_per_formula_unit": 0.19, "magnetisation_T": 0.031, "site_moments_μB": {"Ni": 0.15}, "spin_polarisation_at_fermi_level_percent": -40}, "ground_state": {"method": "r²SCAN", "program": "dft", "energy_above_hull_meV_per_atom": 77}, "notes_on_the_results": {"notes": ["The polarisation is averaged over about 0.1 eV, and is negative since it favours the minority spin.", "Another structure of this formula, one built by analogy with a form of BaPtAs, in space group P2_13, lies 32 meV per atom below the crystal.", "DFT often gives a metal weak moments that the real one lacks, so this one's may not be real."]}}